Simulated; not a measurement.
{"place": "3.3 Å from the electrode's outer plane at interface 1, in the monoclinic HfO₂", "stack": "monoclinic HfO₂(001) between TaC(001) electrodes", "series": ["Ta in place of the oxide's cation, in a stack of monoclinic HfO₂(001) between TaC(001) electrodes, by its depth", "Impurities in place of the oxide's cation at interface 1, in a stack of monoclinic HfO₂(001) between TaC(001) electrodes, by the element", "Ta in place of the oxide's cation at the interface, for monoclinic HfO₂ between electrodes, by the electrode"], "model": "The clean cell has 310 atoms and an area of 132 Å², with sides of 11.5 and 11.6 Å. It repeats the electrode and the oxide with no vacuum, so it's a shorted capacitor with two interfaces, whose outer planes of metal are 19.3 Å apart. The electrode is 5 atomic planes of rock-salt TaC(001). It's strained by +1.8% and +0.5% in the plane, to fit the oxide, which has r²SCAN's lattice. The oxide has its exact formula, with no further oxygen for the electrode. From interface 1 to 2, its planes of 10 cations have 13, 17, 20, 20, 20, 18 and 12 O atoms before, between and after them. The electrode has drawn O outwards, so that the oxide's outer layers are rebuilt and have O vacancies of their own. The learned potential PET-MAD annealed its faces from 2200 K, with springs that kept the electrode whole and the layers from mixing. r²SCAN took the lowest of 2 such stacks, tried 14 local disturbances on it (none of the last round lowered it by over 0.06 eV), and relaxed its atoms and period. It is one model, and a real interface has many structures. ", "method": "Plane-wave PAW DFT, with waves that fade out about a cutoff of 510 eV and end at 561, a shifted 2×2×1 k-mesh and 0.2 eV of Gaussian smearing, extrapolated to none. The meta-GGA r²SCAN relaxed all the atoms. The screened hybrid HSE06, the meta-GGA LAK and the GGA PBEsol are single points on its structures. Each functional's last run had a search for lower electronic states, and a free spin unless a note says otherwise. A hybrid gives the oxide the widest gap of these, and is the least suited to the metal. The learned potential PET-MAD relaxed 13 starts at this site. r²SCAN relaxed 3 of the resulting forms. Before r²SCAN's lowest form was chosen, another learned potential relaxed 64 distortions of the best so far, and r²SCAN relaxed 3 of the new forms that it gave. The lattice is the clean stack's. Every formation energy includes r²SCAN's step to a 4×4×1 mesh, which is −0.00 eV. The oxide's band edges are its bulk's in the same functional, lined up by the potential at its inner atoms. The cell is neutral, so any charge on the defect comes from the electrodes, whose Fermi level sets it. Every value is for this cell's 7.5 × 10¹³ defects per cm², with no correction to a lone defect. Inside the oxide that density favours smaller charges, lowers a positive defect's levels and raises a negative one's. No value has vibrations or temperature.", "known_errors": "Against 10 measured barriers for electrons, in stacks with stoichiometric interfaces, HSE06 was 1.34 eV off on average (42% of their size), mostly too low. That failed our check, as it did no better between like cases than predicting no change. Against 8 measured barriers for electrons, in stacks with oxidised interfaces, HSE06 was 0.80 eV off on average (25% of their size), mostly too low. That failed our check, as it did no better between like cases than predicting no change. A defect's shift of the barrier had the measured sign in 9 of 9 cases in HSE06, as a median over sites, though 7 of those medians were under 0.1 eV. No formation energy or size of a shift was checked. Where this model's barriers differ from a real gate's, a defect inside the oxide can take another charge there, and its energy differs by about its charge times that. In r²SCAN, doubling the cell's area (at one k-point) lowered the formation energies of charged defects inside the oxide by 0.07 to 0.21 eV in HfO₂ (four cases, averaging 3.5% of their mean size) and by 0.4 to 0.5 eV in SiO₂ (three, 23%). It moved two in amorphous Al₂O₃ by −0.1 and +0.7 eV, the second of which had rebuilt the small cell's glass, and two at an interface by up to 0.06 eV. A harder search, from other random starts, agreed within 0.02 eV in 22 of 23 sampled cases, and lowered one O vacancy in a glass by 1.4 eV (23%). Both used only PET-MAD. Further starts from another learned potential lowered 5 of 50 cases by over 0.1 eV, by a median of 0.4 eV (19%) and up to 4.8, and the method says whether this case had those. No search annealed, so a lower form can still be missed, above all in a glass.", "notes": ["In r²SCAN C107 has left its site, in the electrode's outer plane at interface 1, for a place 3.0 Å away and 2.1 Å from the electrode's outer plane at interface 1. O158 and Hf150 also moved by over 1.7 Å. So the values are of the defect together with that rearrangement.", "In r²SCAN the bonding also changed over 5 Å from the defect (Ta119–O140), which is particular to this model, and the bands' shifts include that dipole. Atoms there moved by up to 1.1 Å, so in another cell the energy could differ by half an eV or more.", "The barrier's shift is this form's, and not the defect's in general. In r²SCAN another form, in which no atom has left its site, is 0.65 eV higher, and at this cell's density shifts it by +0.02 eV instead of +0.67."], "conventions": "A formation energy exchanges atoms with bcc Ta and hcp Hf. A solid element has its r²SCAN structure and no spin, and a hybrid's energy for a metal is a doubtful zero. Edges and peaks count from the Fermi level, and the near atoms' places from the defect, with z rising through the oxide from interface 1 to 2. The barrier runs from the Fermi level to the oxide's conduction edge. The bands' shift fades towards a far electrode because the two are shorted. The barrier's shift follows that of the bands back to the nearer interface, and a positive one raises the electrode's effective work function. A peak is one in the density of Kohn–Sham states on the oxide's atoms near the defect, between −5 and +2.8 eV, and isn't a charge transition level. An orbital of both spins that lay wholly on those atoms would count as two states.", "the_site_in_the_clean_stack_in_r²SCAN": [{"atom": "Hf143", "bonds_angstrom": ["O 1.99", "O 2.06", "O 2.14", "O 2.15", "C 2.24", "O 2.46"], "bader_charge": 2.5}], "agreement_of_the_functionals": {"formation_energy": "the same sign in all, with a spread of 1.03 eV, or 68% of its mean size", "shift_of_the_barrier": "the same sign in all, with a spread of 0.14 eV, or 21% of its mean size"}, "relaxed_structure": {"r²SCAN": {"bonds_angstrom": {"Ta311": {"C107": 1.92, "O158": 1.92, "O137": 1.98, "O153": 2.02, "O164": 2.05}}, "new_bonds_between_host_atoms_angstrom": {"C107–Hf149": 2.36, "C107–Hf150": 2.17, "C108–Hf150": 2.24, "Ta119–O140": 2.13, "O139–Hf150": 2.74, "Hf147–O161": 2.31, "Hf148–O168": 2.7, "O158–Hf173": 2.09, "O158–Hf179": 2.21}, "broken_bonds_angstrom": {"Ta87–C107": 4.94, "C107–Ta109": 4.02, "C107–Ta117": 5.23, "C107–Ta118": 4.01, "Ta110–O158": 4.59, "O137–Hf148": 3.25, "Hf141–O162": 3.26, "Hf149–O158": 2.95, "Hf150–O159": 3.99, "Hf150–O164": 3.0, "Hf150–O170": 3.38, "Hf174–O194": 2.98}, "largest_move_of_a_host_atom_angstrom": {"within 5 Å": 3.04, "beyond": 1.14}, "near_atoms_angstrom": {"Ta311": [0.0, 0.0, 0.0], "C107": [-1.28, 0.8, -1.19], "O158": [-0.02, 1.55, 1.13], "O137": [1.76, -0.15, -0.9], "O153": [0.38, -1.97, 0.23], "O164": [-1.43, -0.62, 1.34], "O167": [2.33, 1.9], "Hf179": [-1.6, 1.05, 2.59], "Hf174": [-0.68, -2.58, 1.91], "Hf147": [3.32, 0.09], "Hf150": [-3.23, -0.13, -1.01], "O183": [0.84, -1.68, 3.03], "Ta110": [-1.08, 0.92, -3.29], "Hf149": [-1.6, 3.11, -0.82], "O152": [2.55, 2.51, 0.4], "Hf173": [1.53, 2.46, 2.21], "C105": [1.13, 1.24, -3.27]}}}, "other_minima_without_the_electronic_search": {"r²SCAN": [{"eV_higher": 0.65, "bonded_to": "five O and one C"}, {"eV_higher": 1.11, "bonded_to": "three O and one C"}, {"eV_higher": 1.99, "bonded_to": "four O and one C"}]}, "electrons": {"HSE06": {"those_edges_as_the_layer_of_defects_shifts_them_eV": {"valence": -4.27, "conduction": 1.41}, "peaks_that_it_adds_in_that_gap": [{"state": "filled", "states_on_the_near_atoms": 0.5, "mostly_on": ["Ta311", "Hf150", "O164", "O137"]}], "bader_electrons_gained_by_the_electrode": 0.71, "bader_charges": {"Ta311": 2.69, "C107": -1.86, "O158": -1.33, "O137": -1.36, "O153": -1.35, "O164": -1.37}, "their_changes_from_the_clean_stack": {"C107": 0.16, "O158": 0.03, "O137": 0.05, "O153": 0.0, "O164": 0.07}, "spin_on_the_near_atoms_muB": 0.0, "shift_of_the_oxide's_bands_eV_by_distance_from_that_interface": {"5 Å": 0.54, "10 Å": 0.36, "13 Å": 0.28, "15 Å": 0.15}}, "LAK": {"those_edges_as_the_layer_of_defects_shifts_them_eV": {"valence": -3.66, "conduction": 1.14}, "peaks_that_it_adds_in_that_gap": "none found", "bader_electrons_gained_by_the_electrode": 0.73, "bader_charges": {"Ta311": 2.71, "C107": -1.91, "O158": -1.33, "O137": -1.36, "O153": -1.35, "O164": -1.37}, "their_changes_from_the_clean_stack": {"C107": 0.25, "O158": 0.03, "O137": 0.05, "O153": -0.01, "O164": 0.06}, "spin_on_the_near_atoms_muB": 0.0, "shift_of_the_oxide's_bands_eV_by_distance_from_that_interface": {"5 Å": 0.5, "8 Å": 0.43, "10 Å": 0.34, "13 Å": 0.25, "15 Å": 0.14}}, "r²SCAN": {"oxide_edges_nearest_the_defect_in_the_clean_stack_eV": {"valence": -4.0}, "those_edges_as_the_layer_of_defects_shifts_them_eV": {"valence": -3.51, "conduction": 1.08}, "peaks_that_it_adds_in_that_gap": [{"eV": -2.93, "state": "filled", "states_on_the_near_atoms": 0.4, "mostly_on": ["Ta311", "Hf150", "O164", "Hf149"]}], "bader_electrons_gained_by_the_electrode": 0.72, "bader_charges": {"Ta311": 2.63, "C107": -1.83, "O158": -1.31, "O137": -1.33, "O153": -1.33, "O164": -1.34}, "their_changes_from_the_clean_stack": {"C107": 0.18, "O158": 0.03, "O137": 0.05, "O153": 0.0, "O164": 0.07}, "spin_on_the_near_atoms_muB": 0.0, "shift_of_the_oxide's_bands_eV_by_distance_from_that_interface": {"5 Å": 0.49, "8 Å": 0.41, "10 Å": 0.33, "13 Å": 0.25, "15 Å": 0.13}}, "PBEsol": {"those_edges_as_the_layer_of_defects_shifts_them_eV": {"valence": -3.07, "conduction": 0.9}, "peaks_that_it_adds_in_that_gap": "none found", "bader_electrons_gained_by_the_electrode": 0.7, "bader_charges": {"Ta311": 2.5, "C107": -1.72, "O158": -1.25, "O137": -1.27, "O153": -1.27, "O164": -1.29}, "their_changes_from_the_clean_stack": {"C107": 0.14, "O158": 0.02, "O137": 0.05, "O153": 0.0, "O164": 0.07}, "spin_on_the_near_atoms_muB": 0.0, "shift_of_the_oxide's_bands_eV_by_distance_from_that_interface": {"5 Å": 0.44, "8 Å": 0.37, "10 Å": 0.29, "13 Å": 0.22, "15 Å": 0.12}}}, "run_times": ["search of the defect's forms with the learned potential PET-MAD (310 atoms): 202 s on 16 vCPUs (AMD EPYC).", "relaxation with r²SCAN, 8 runs (310 atoms): 148 to 1,348 s each on 32 vCPUs (AMD EPYC, AMD EPYC 9755, Intel Xeon).", "single point with r²SCAN, 4 runs (310 atoms): 524 to 2,872 s each on 32 vCPUs (AMD EPYC, AMD EPYC 9755, Intel Xeon).", "relaxations with a learned potential, and not DFT (310 atoms): 13 s on one shared H100.", "single point with HSE06 (310 atoms): 305 s on one H200.", "single point with HSE06 (310 atoms): 342 s on one H100.", "single point with LAK, 2 runs (310 atoms): 1,358 to 2,227 s each on 32 vCPUs (AMD EPYC, Intel Xeon).", "single point with PBEsol, 2 runs (310 atoms): 994 to 2,571 s each on 32 vCPUs (AMD EPYC, AMD EPYC 9755)."]}